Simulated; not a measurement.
{"material": "amorphous SiO₂/largely crystalline HfO₂ with an oxide layer of 75% Ba and 25% Lu", "family": "dipole layers between amorphous silica and largely crystalline hafnia", "design": {"dopant": "Ba", "codopant": "Lu", "share": 25}, "added_cations_1e14_per_cm2": {"Ba": 5.44, "Lu": 1.81}, "method": "Learned potentials made this structure. NEP89 quenched the two films, and PET-MAD relaxed them, and then, with every mass set to 25 u, melted the middle of the stack at 5000 K, held it at 3200 K for 4.5 ps, cooled it to 1400 K in 9 ps and then to 100 K, and relaxed it. r²SCAN at 500 eV (PAW, Γ point, dipole correction) then relaxed it for up to 12 steps, towards 0.12 eV/Å. Atoms tagged 0 stayed where the potentials put them, and those tagged 2 moved as one body. The undoped stacks' and crystalline oxides' values were calculated beforehand in the DFT code, with the same PAW files. A threshold shift is the vacuum step of a blank, which is the same stack with a layer of HfO₂, less this stack's.", "check_against_measurements": "This method missed its check: for six elements, differences between mean shifts were 0.32 V off, where 0.25 was allowed and predicting no change gives 0.44. That supports a large change's direction, and not its size. The other quantities are unchecked. No measured shift was compared for Ba. No measured shift was compared for Lu.", "limits": "There is no silicon channel, gate metal or fixed charge, and the layer was put at the interface by hand. The potentials have no explicit long-range electrostatics. PET-MAD's energies favour large dipoles more than r²SCAN's do, so it probably exaggerates differences between layers. The slab's free faces can set its gap. The melt's height is fixed by an assumed volume for each oxide, which the added thickness mostly repeats.", "note": "This is one small glass. Its step scatters from glass to glass by 0.6 to 1.2 V, depending on the layer, so only the mean of many is a prediction. A state's shares are as the DFT code divides it among the atoms, and another division would give other shares.", "zero_of_the_shifts": "The blank only adds HfO₂ to HfO₂, which should shift nothing, yet its vacuum step lies 0.26 ± 0.05 V from that of the stack with no layer, for an unknown cause. So the zero of these shifts is unsure by about that much, and those from the blank were mostly more negative than the measured ones.", "threshold_shift_of_all_cells_V": {"mean": -1.091, "standard_error": 0.083, "cells": 128, "mean_from_the_stack_with_no_layer": -0.827}, "r2SCAN": {"vacuum_step_hafnia_less_silica_eV": -3.251, "slab_gap_eV": 1.016, "highest_filled_state_shares": {"Si": 0.06, "O": 0.94, "Hf": 0.0, "Ba": 0.0, "Lu": 0.0}, "lowest_empty_state_shares": {"Si": 0.0, "O": 0.4, "Hf": 0.6, "Ba": 0.0, "Lu": 0.0}, "threshold_shift_V": 1.229, "largest_force_left_eV_per_angstrom": 0.244, "dopants": {"Ba": {"effective_coordination_number": 6.25, "oxygen_bond_angstrom": 2.768, "share_of_its_oxygens_on_Si": 0.67, "share_of_its_oxygens_on_Hf": 0.48}, "Lu": {"effective_coordination_number": 4.97, "oxygen_bond_angstrom": 2.199, "share_of_its_oxygens_on_Si": 0.3, "share_of_its_oxygens_on_Hf": 0.7}}, "Si_O_Si_bridges": 40, "oxygens_on_one_Si": 16, "O_O_bonds": 0}, "structure_from_the_learned_potentials": {"cell_angstrom": [10.5, 10.5, 30.0], "elements": "Si O Si O Si O Si Si O O O Si O Si O O O Si O O O O Si O Si O O O O Si O O O O O O Si Si Si Si Si O O O O O Si O O O O O O O O O Si O O O Si Si O O O Si O Si O O Si Si O O Hf Hf O O Hf O Hf O O O O Hf Hf O Hf O Hf O O Hf O O O O O Hf O Hf O O O O Hf O O O O Hf O O Hf O O Hf Hf O O Hf O Hf Hf O Hf O O O Hf O O O Hf O O O O O O Hf Hf O O O O O O O Ba Lu Ba O O O Ba Lu Ba Ba Ba", "tags": "01010000111111011111110110011001001011101000011110000010000101001101001012122112212112211222111221112121111122121111221112221212122122122212122211111111111111111", "positions_angstrom": [[3.743, 9.258, 7.516], [3.718, 1.815, 11.223], [0.996, 9.025, 6.674], [2.201, 2.736, 9.662], [5.669, 6.847, 7.682], [3.729, 0.395, 7.729], [1.188, 6.043, 6.355], [9.689, 3.949, 6.123], [7.361, 9.63, 12.679], [1.701, 8.469, 13.409], [10.46, 3.715, 12.65], [8.747, 1.101, 9.573], [1.237, 8.096, 10.725], [10.142, 5.075, 11.789], [6.398, 7.084, 9.107], [10.014, 6.584, 18.503], [4.854, 1.863, 15.188], [7.381, 5.211, 13.125], [0.143, 4.761, 10.286], [8.847, 10.31, 10.529], [4.122, 4.49, 10.71], [3.616, 4.352, 13.326], [3.985, 4.706, 6.476], [9.428, 1.461, 13.462], [4.822, 2.57, 16.636], [5.349, 4.508, 5.55], [6.988, 3.467, 7.384], [9.121, 2.223, 10.79], [6.114, 3.468, 17.192], [10.188, 5.199, 8.789], [9.614, 4.097, 7.751], [1.06, 1.545, 11.896], [8.946, 6.193, 9.073], [3.477, 3.138, 6.714], [8.57, 5.287, 12.006], [4.702, 2.614, 8.796], [4.513, 5.088, 12.236], [8.471, 9.168, 11.6], [3.788, 3.073, 10.056], [4.295, 1.884, 7.412], [0.205, 6.609, 17.021], [2.595, 9.152, 6.366], [4.532, 5.652, 7.726], [8.241, 4.316, 5.418], [0.747, 9.041, 8.285], [0.477, 6.319, 12.469], [0.724, 7.958, 12.26], [8.373, 8.713, 8.255], [9.822, 8.788, 12.476], [8.18, 1.117, 6.38], [0.695, 7.567, 6.008], [9.844, 1.242, 8.389], [0.072, 10.287, 6.186], [0.232, 5.026, 5.537], [1.968, 0.013, 10.117], [2.716, 5.594, 5.951], [6.854, 4.629, 6.232], [5.634, 1.477, 6.599], [7.288, 1.22, 8.79], [7.629, 4.17, 14.332], [9.772, 1.103, 6.738], [10.046, 2.169, 12.171], [5.046, 8.304, 7.179], [3.22, 8.6, 8.909], [8.007, 7.852, 10.834], [7.99, 7.521, 9.198], [6.85, 6.189, 6.742], [1.773, 9.021, 9.519], [0.929, 5.877, 7.966], [10.278, 2.436, 5.939], [2.154, 1.469, 10.702], [7.044, 1.832, 7.294], [9.734, 8.223, 20.911], [3.028, 2.974, 22.569], [7.232, 1.406, 18.056], [1.78, 6.466, 24.156], [5.883, 4.721, 24.58], [0.944, 2.837, 19.573], [5.288, 10.258, 15.828], [0.633, 4.717, 24.582], [1.78, 2.968, 24.156], [6.098, 4.591, 12.304], [8.278, 2.968, 22.57], [4.298, 0.959, 20.907], [6.78, 0.189, 19.618], [9.692, 8.216, 23.052], [7.03, 2.969, 24.156], [0.691, 10.281, 16.999], [2.578, 1.974, 20.477], [0.635, 8.217, 24.576], [4.442, 8.22, 23.051], [5.557, 9.97, 22.766], [3.399, 9.783, 16.344], [3.553, 6.783, 19.706], [8.97, 2.513, 18.145], [0.635, 1.219, 24.579], [8.277, 6.472, 22.569], [5.072, 1.231, 17.613], [9.812, 4.942, 20.956], [2.21, 9.268, 17.87], [3.076, 4.722, 24.528], [6.674, 6.581, 20.946], [0.306, 6.465, 22.766], [4.849, 5.238, 20.842], [1.864, 7.957, 19.643], [7.037, 8.388, 20.322], [5.147, 9.75, 20.179], [4.808, 10.118, 13.883], [0.308, 2.969, 22.765], [3.026, 9.968, 22.568], [7.233, 0.572, 16.221], [9.692, 4.717, 23.053], [1.992, 5.428, 19.543], [6.768, 2.744, 19.693], [0.167, 1.196, 18.348], [9.476, 1.156, 20.837], [8.327, 1.222, 24.527], [1.779, 9.967, 24.153], [8.578, 9.841, 20.338], [4.687, 5.95, 18.318], [3.595, 3.188, 19.377], [9.693, 1.219, 23.052], [5.884, 1.219, 24.581], [7.028, 6.47, 24.155], [5.485, 4.165, 19.175], [3.077, 8.219, 24.526], [1.974, 3.88, 18.009], [3.076, 1.221, 24.521], [4.722, 7.908, 21.017], [8.324, 4.72, 24.524], [4.442, 4.72, 23.052], [1.923, 0.442, 19.299], [8.328, 8.219, 24.528], [8.276, 9.97, 22.57], [0.369, 6.584, 20.24], [5.556, 2.969, 22.767], [3.027, 6.469, 22.569], [5.885, 8.222, 24.578], [7.211, 5.331, 19.576], [0.304, 9.968, 22.766], [6.161, 8.481, 15.507], [4.444, 1.219, 23.05], [7.03, 9.969, 24.157], [5.556, 6.471, 22.764], [4.148, 8.871, 18.755], [8.991, 10.415, 18.482], [9.534, 6.877, 15.961], [1.492, 7.612, 16.916], [0.912, 5.127, 16.76], [1.02, 2.424, 17.011], [9.014, 9.391, 15.169], [5.802, 8.252, 13.305], [2.548, 6.216, 14.549], [4.471, 6.699, 12.524], [3.54, 3.549, 16.791], [7.131, 6.658, 13.775], [6.972, 6.176, 16.404], [8.782, 3.214, 20.252], [9.657, 3.34, 15.428], [6.26, 1.86, 13.007], [2.324, 0.384, 14.256]]}, "structure_after_r2SCAN": {"cell_angstrom": [10.5, 10.5, 30.0], "elements": "Si O Si O Si O Si Si O O O Si O Si O O O Si O O O O Si O Si O O O O Si O O O O O O Si Si Si Si Si O O O O O Si O O O O O O O O O Si O O O Si Si O O O Si O Si O O Si Si O O Hf Hf O O Hf O Hf O O O O Hf Hf O Hf O Hf O O Hf O O O O O Hf O Hf O O O O Hf O O O O Hf O O Hf O O Hf Hf O O Hf O Hf Hf O Hf O O O Hf O O O Hf O O O O O O Hf Hf O O O O O O O Ba Lu Ba O O O Ba Lu Ba Ba Ba", "tags": "01010000111111011111110110011001001011101000011110000010000101001101001012122112212112211222111221112121111122121111221112221212122122122212122211111111111111111", "positions_angstrom": [[3.743, 9.258, 7.516], [3.603, 1.741, 11.112], [0.996, 9.025, 6.674], [2.124, 2.447, 9.397], [5.669, 6.847, 7.682], [3.729, 0.395, 7.729], [1.188, 6.043, 6.355], [9.689, 3.949, 6.123], [7.454, 9.618, 12.662], [1.737, 8.277, 13.213], [10.332, 3.62, 12.608], [8.736, 1.059, 9.543], [1.189, 7.801, 10.578], [10.122, 4.946, 11.679], [6.398, 7.084, 9.107], [9.533, 5.979, 17.982], [4.22, 1.341, 14.66], [7.234, 4.95, 12.533], [0.234, 4.665, 10.217], [8.957, 10.277, 10.497], [3.639, 4.392, 10.638], [4.041, 4.421, 13.357], [3.985, 4.706, 6.476], [9.536, 1.274, 13.385], [4.351, 2.025, 16.09], [5.349, 4.508, 5.55], [6.988, 3.467, 7.384], [8.988, 2.188, 10.768], [5.76, 2.837, 16.533], [10.188, 5.199, 8.789], [9.614, 4.097, 7.751], [0.975, 1.575, 11.706], [8.946, 6.193, 9.073], [3.477, 3.138, 6.714], [8.542, 5.129, 11.611], [4.702, 2.614, 8.796], [4.45, 5.033, 11.938], [8.529, 9.158, 11.554], [3.611, 2.972, 9.934], [4.295, 1.884, 7.412], [-0.279, 6.091, 16.5], [2.595, 9.152, 6.366], [4.532, 5.652, 7.726], [8.241, 4.316, 5.418], [0.747, 9.041, 8.285], [0.393, 6.166, 12.441], [0.72, 7.752, 12.127], [8.373, 8.754, 8.296], [9.869, 8.661, 12.37], [8.18, 1.117, 6.38], [0.695, 7.567, 6.008], [9.844, 1.242, 8.389], [0.072, 10.287, 6.186], [0.232, 5.026, 5.537], [1.914, -0.238, 10.319], [2.716, 5.594, 5.951], [6.854, 4.629, 6.232], [5.634, 1.477, 6.599], [7.288, 1.22, 8.79], [7.332, 3.792, 13.66], [9.772, 1.103, 6.738], [9.967, 2.086, 12.084], [5.046, 8.304, 7.179], [3.22, 8.6, 8.909], [7.86, 7.883, 10.842], [7.99, 7.541, 9.165], [6.85, 6.189, 6.742], [1.748, 8.868, 9.513], [0.929, 5.877, 7.966], [10.278, 2.436, 5.939], [2.075, 1.309, 10.571], [7.044, 1.832, 7.294], [9.261, 7.643, 20.378], [2.562, 2.394, 21.998], [6.668, 1.039, 17.436], [1.313, 5.886, 23.584], [5.416, 4.141, 24.008], [0.483, 2.292, 19.086], [4.884, 9.683, 15.188], [0.167, 4.137, 24.01], [1.314, 2.388, 23.584], [5.987, 4.54, 11.562], [7.811, 2.388, 21.998], [3.867, 0.388, 20.353], [6.438, -0.282, 18.958], [9.225, 7.636, 22.48], [6.563, 2.389, 23.584], [0.477, 9.981, 16.299], [2.109, 1.413, 19.96], [0.169, 7.637, 24.004], [3.976, 7.64, 22.48], [5.09, 9.39, 22.194], [3.044, 9.048, 15.776], [2.992, 6.275, 19.249], [8.545, 1.866, 17.609], [0.169, 0.639, 24.007], [7.81, 5.892, 21.997], [4.55, 0.728, 17.106], [9.211, 4.377, 20.384], [1.802, 8.787, 17.307], [2.61, 4.142, 23.956], [6.191, 6.082, 20.318], [-0.161, 5.885, 22.194], [4.431, 4.686, 20.251], [1.334, 7.398, 19.032], [6.58, 7.935, 19.823], [4.798, 9.234, 19.612], [4.699, 9.727, 13.259], [-0.159, 2.389, 22.194], [2.56, 9.388, 21.996], [6.76, 0.025, 15.746], [9.226, 4.137, 22.481], [1.483, 4.858, 19.277], [6.335, 2.464, 19.106], [-0.177, 0.699, 17.738], [9.051, 0.561, 20.32], [7.86, 0.642, 23.956], [1.312, 9.387, 23.581], [8.205, 9.285, 19.707], [3.762, 5.395, 17.699], [3.138, 2.664, 18.957], [9.226, 0.639, 22.48], [5.418, 0.639, 24.009], [6.562, 5.89, 23.583], [4.92, 3.732, 18.482], [2.611, 7.639, 23.954], [1.612, 3.472, 17.589], [2.61, 0.641, 23.949], [4.32, 7.359, 20.451], [7.857, 4.14, 23.952], [3.976, 4.14, 22.481], [1.494, -0.102, 18.734], [7.861, 7.639, 23.956], [7.81, 9.39, 21.999], [-0.153, 6.013, 19.712], [5.09, 2.389, 22.196], [2.561, 5.889, 21.997], [5.419, 7.642, 24.007], [6.426, 5.179, 18.644], [-0.163, 9.388, 22.194], [5.696, 7.916, 14.946], [3.978, 0.639, 22.478], [6.564, 9.389, 23.585], [5.09, 5.891, 22.193], [3.672, 8.378, 18.285], [8.907, 9.631, 17.936], [9.007, 6.093, 15.463], [0.754, 7.333, 16.336], [0.701, 4.777, 16.34], [0.683, 2.079, 16.528], [8.709, 8.837, 14.991], [5.826, 8.01, 12.557], [2.781, 6.362, 14.486], [4.293, 6.639, 12.025], [3.25, 3.123, 16.47], [6.964, 6.358, 13.264], [6.385, 5.568, 15.624], [8.398, 2.542, 19.722], [9.29, 3.211, 15.114], [5.947, 1.622, 12.648], [1.728, 0.21, 14.016]]}, "run_times": ["melt and quench of 2 cells with the learned potential PET-MAD, 64 runs (161 atoms): 1,954 to 5,116 s each on 4 vCPUs (AMD EPYC, Intel Xeon).", "r²SCAN relaxation, 128 runs (161 atoms): 110 to 1,022 s each on 16 vCPUs (AMD EPYC, Intel Xeon).", "HSE06 single point, 4 runs (161 atoms): 421 to 685 s each on 16 vCPUs (AMD EPYC, Intel Xeon)."]}